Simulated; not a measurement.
{"formula": "Ti3NbIn2N2", "space_group": "P3m1", "property": "magnetic ground state among collinear orders", "method": {"name": "r²SCAN", "program": "dft", "known_error": "On metals with no moment on V to Ni or in an f shell in our tests, it told rightly whether a magnet has a net moment or is an antiferromagnet in 4 of 7, gave moments to 7 of 18 that have no magnetic order, and made weak magnets' moments several times too large. Its competing phases and elements may have used any of our builds. Put on one zero, their energies agreed within 0.13 meV per atom in nine of ten, but about one magnetic run in fifty ended in another state."}, "notes": ["The moments are spins alone, and a site's is that within a sphere whose radius is about 0.4 of its atom's shortest bond.", "A label such as Ti2 counts that element's sites, in the structure's order."], "caution": "Some of these results are doubtful; see the notes after them.", "structure": {"cell": {"a": 3.085, "c": 14.154}, "sites": [["Ti", "1a", 0, 0, 0], ["Ti", "1a", 0, 0, 0.3374], ["Ti", "1b", "1/3", "2/3", 0.4939], ["Nb", "1b", "1/3", "2/3", 0.8346], ["In", "1a", 0, 0, 0.6623], ["In", "1b", "1/3", "2/3", 0.1689], ["N", "1c", "2/3", "1/3", 0.4154], ["N", "1c", "2/3", "1/3", 0.9263]], "relaxed_in": "r²SCAN", "starting_structure": "a calculated one, made by putting other elements into a structure from the Materials Project or the Crystallography Open Database and relaxing it with the learned potential PET-OMat"}, "values": {"magnetic_order": "ferromagnetic", "kind_of_order_is_decided_in_this_method": false, "net_moment_μB_per_formula_unit": 0.14, "magnetisation_T": 0.014, "site_moments_μB": {"Ti2": 0.06, "Ti3": 0.06}, "spin_polarisation_at_fermi_level_percent": -1, "list_of_orders": [{"order": "parallel spins", "energy_meV_per_magnetic_atom": 0}, {"order": "no moments", "energy_meV_per_magnetic_atom": 1.8}]}, "ground_state": {"method": "r²SCAN", "program": "dft", "energy_above_hull_meV_per_atom": 36}, "notes_on_the_results": {"notes": ["By their coarse meshes of k-points, the list's energies can be several meV off.", "The polarisation is averaged over about 0.1 eV, and is negative since it favours the minority spin.", "The magnetic order is undecided, since the lowest states are too close to rank with confidence. The values are for one of them. The pairs that N bridges at over 140° are Ti–N–Ti at 4.19 Å (180°). DFT often gives a metal weak moments that the real one lacks, so this one's may not be real.", "This is the lowest state found from seven collinear starts. The list's distances and energies, per magnetic atom, are from rougher runs with fewer k-points, on the structure relaxed from parallel spins. With the full k-points, and relaxed only where that promised a gain, the best other state lies 1.3 meV per magnetic atom higher. The atoms that count as magnetic here are 2/3 of the Ti."]}}